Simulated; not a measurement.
{"formula": "Ca2YSbO6", "space_group": "Pc", "property": "refractive index and optical absorption", "method": {"name": "r²SCAN by independent particles, moved to HSE06's gap, without excitons, local fields, phonons or spin–orbit coupling", "program": "dft", "known_error": "In our tests on 54 crystals with direct gaps over 1.2 eV, it missed the refractive index measured below the gap by 3% on average, while Abbe numbers were about a quarter too high, and absorption near the edge was often only half the measured."}, "notes": ["If p, d or f levels of Sb form a band edge, spin–orbit coupling mixes them, which can shrink the spread between polarisations.", "The remaining notes are on the crystal's structure and ground state.", "The gap in r²SCAN is typically 20 to 30% too narrow, by our tests."], "values": {"refractive_index_at_long_wavelengths": 1.87, "electronic_permittivity": 3.5, "refractive_index_at_589_nm": 1.9, "refractive_index_at_589_nm_by_polarisation": {"nearly perpendicular to the ab plane": 1.88, "along b": 1.91, "at 7° from a": 1.91}, "birefringence_at_long_wavelengths": 0.032, "birefringence_at_589_nm": 0.033, "abbe_number": 48, "onset_of_direct_absorption_at_1_per_μm_eV": 6.0, "onset_above_band_gap_eV": 0.24, "onset_of_direct_absorption_at_10_per_μm_eV": 6.4, "direct_absorption_at_589_nm_per_μm": 0, "efficiency_of_an_ideal_solar_cell_0.5_μm_thick_by_direct_absorption_percent": 0.0}, "structure": {"cell": {"a": 5.541, "b": 5.836, "c": 9.735, "beta": 124.14}, "sites": [["Ca", "2a", 0, 0.198, 0], ["Ca", "2a", 0.2304, 0.245, 0.7466], ["Y", "2a", 0.4531, 0.3133, 0.4886], ["Sb", "2a", 0.7325, 0.2456, 0.2478], ["O", "2a", 0.0873, 0.0751, 0.3083], ["O", "2a", 0.393, 0.4288, 0.1975], ["O", "2a", 0.5012, 0.046, 0.6716], ["O", "2a", 0.6217, 0.318, 0.0194], ["O", "2a", 0.8208, 0.1857, 0.4749], ["O", "2a", 0.9948, 0.4793, 0.8285]], "relaxed_in": "r²SCAN", "starting_structure": "a guess, made by putting other elements into another crystal's structure, and relaxing or resizing it with learned potentials"}, "ground_state": {"method": "r²SCAN", "program": "dft", "energy_above_hull_meV_per_atom": 13, "magnetic_order": "none"}, "notes_on_the_results": {"notes": ["Every transition is moved up by 1.00 eV, which makes the least direct gap 5.95 eV, as in HSE06. The band gap in HSE06 is 5.76 eV, and without phonons nothing is absorbed between the two.", "The transition across r²SCAN's least direct gap, at Γ, is allowed: its Kane energy 2|p|²/m is 2.06 eV, as a mean over polarisations. Another strong transition lies only 0.12 eV higher, and isn't counted.", "Some polarisation reaches 1 per μm at 5.96 eV, and at 6.14 eV all of them do, a spread of 0.18 eV. The first polarisation lies nearly perpendicular to the ab plane and the last at 12° from a, 84° apart.", "Up to 13 eV, the mean ε₂, smoothed by 0.1 eV, has a peak of 6.7 at 10.2 eV.", "The onsets share the error of HSE06's gap. In our tests on crystals other than halides to which it gave 4 to 6 eV, HSE06 missed 14 measured band gaps by 0.4 eV on average, nearly always too narrow, and 28 edges of absorption by as much, either way.", "The remaining notes are on the crystal's structure and ground state.", "The crystal lies 13 meV per atom above another structure of this formula, one from our own calculations in space group P2_1/c."]}, "run_times": {"this_property": ["HSE06 single point with band energies (20 atoms, 24 k-points, bands at 5 k-points): 25 s on 16 vCPUs (AMD EPYC).", "r²SCAN single point with independent-particle optics (20 atoms, 72 k-points, 36-point k-mesh for the optics, 170 bands, k·p interpolation between the k-points): 2.1 min on 4 vCPUs (AMD EPYC).", "r²SCAN single point with independent-particle optics (20 atoms, 72 k-points, 1 k-point for the optics, 67 empty bands): 47 s on 4 vCPUs (AMD EPYC).", "Together these used 18 vCPU-minutes."]}}